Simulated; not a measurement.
{"property": "migration barrier, by several methods", "host": "YF3", "host_structure": "orthorhombic", "defect": "interstitial H", "charge": -1, "unpaired_electrons": 0, "definition": "The highest point of the lowest path that was found on which the guest can travel without end in at least one direction, counted from the defect's lowest form (a form is a relaxed local minimum), at a fixed charge and spin. As for diffusion in equilibrium, the path needn't pass through that form, though a guest that starts there has to get out of it first. The guest may take a host atom's site while that atom stays beside it (within 3.3 Å for the lowest form, unless the path has a lower one, and about 4.6 Å on the way, or 0.3 Å more in the larger cell). It leaves out the energy to form the defect, and any trapping at others. That path is r²SCAN's, for travel in all three dimensions, to within about 0.05 eV. A rough first look in r²SCAN tried the charges +1 and −1. This one was taken as the lowest of those over part of the gap. It needn't be the stable one at a given Fermi level.", "in_every_method": "The structures are r²SCAN's, in fixed supercells on the host's r²SCAN lattice, and the other methods' values are at those. A method shares the doubts of those that it builds on. There is no zero-point, thermal or spin–orbit term, and the two functionals have no added dispersion term. The values are for supercells with no spin polarisation, and a state with opposite moments on two parts of the defect can be lower. A charged cell has a uniform background, and no correction, which would nearly cancel in a barrier.", "check_against_measurements": "Only the two functionals were set against measurements of anything like this defect. The search can miss a lower form or path, which no later method would mend, and a measured barrier can include trapping or be along a harder direction.", "methods": [{"method": "r²SCAN", "program": "dft", "how": "Plane-wave PAW DFT, on the host's r²SCAN lattice, with the supercell fixed and all atoms free. Forms were relaxed from many starts and joined by climbing-image elastic bands, in r²SCAN at 420 eV, in 64 sites with one mean-value k-point. The search then went on from its low forms and hops in 256 sites with the Γ point. In all it took 87 relaxations and 58 bands in r²SCAN. r²SCAN's barrier is from single points on the deciding structures, at 520 eV with one mean-value k-point. Those runs were made earlier, and aren't among the times below.", "known_error": "It missed 10 loosely measured barriers of interstitials, most in nitrides, by 0.43 eV on average (at worst 1.15 too low).", "barrier_eV": 0.44}, {"method": "HSE06", "program": "dft", "how": "r²SCAN's value, plus the change from r²SCAN to HSE06 in self-consistent single points, in 64 sites at 520 eV with one mean-value k-point.", "known_error": "With its own structures it did about as well as r²SCAN on those.", "barrier_eV": 0.46}, {"method": "RPA+ on r²SCAN's orbitals", "program": "dft", "how": "r²SCAN's value, plus the change from r²SCAN to exact exchange with random-phase correlation and a local short-range correction, evaluated once on r²SCAN's orbitals. That is for the whole cell of 64 sites at 500 eV, without the cores' correlation, at the one k-point (½, ½, 0).", "known_error": "It wasn't checked on this sort of defect, and was no nearer than r²SCAN to other guests' measured barriers. Another k-point moved its change by up to 0.24 eV in a test with a small gap, and by 0.03 or less in four others.", "barrier_eV": 0.43, "each_run_with_its_scf": ["7.3 minutes on 32 vCPUs, with 14 GiB", "6.8 minutes on 32 vCPUs, with 14 GiB"]}, {"method": "RPA+ on HSE06's orbitals", "program": "dft", "how": "HSE06's value, plus the change from HSE06 to exact exchange with random-phase correlation and a local short-range correction, evaluated once on HSE06's orbitals. That is for the whole cell of 64 sites at 500 eV, without the cores' correlation, at the one k-point (½, ½, 0).", "known_error": "It wasn't checked on this sort of defect, and was no nearer than r²SCAN to other guests' measured barriers. Other k-points moved its change by up to 0.05 eV in five hops in Si and Ge.", "barrier_eV": 0.43, "each_run_with_its_scf": ["8.6 minutes on 32 vCPUs, with 19 GiB", "9.8 minutes on 32 vCPUs, with 19 GiB"]}, {"method": "CCSD(T) embedded in RPA+", "program": "dft", "how": "The value in RPA+ on HSE06's orbitals, plus the change when coupled cluster with singles, doubles and perturbative triples replaces it for a region around the defect, in the same cell and at the same k-point. It keeps about 8 to 11 virtual natural orbitals for each occupied one, with an MP2 correction for more. The rest of the crystal stays in RPA+.", "known_error": "It wasn't checked on this sort of defect, and was no nearer than r²SCAN to other guests' measured barriers. A larger region or more virtual orbitals moved it by up to 0.03 eV in five simple closed-shell hops.", "why_null": "It wasn't run, since a region of whole shells, with all the nearest neighbours of the atoms that change, would have over about 48 occupied orbitals, the limit that was set for these machines' memory.", "barrier_eV": null}], "structures": {"about": "r²SCAN's places in the smaller cell, in Å, of the atoms near the change, at the minimum and then at the saddle, where like atoms are paired by nearness. The saddle needn't lie beside the minimum, so the arrows needn't show a single hop, and an atom's periodic image may be nearer to the guest than the place that is shown.", "unit_cell_ang": [[6.374, 0.0, 0.0], [0.0, 6.862, 0.0], [0.0, 0.0, 4.377]], "supercell_ang": [[6.374, 6.862, 0.0], [-6.374, 6.862, 0.0], [-6.374, 0.0, 8.754]], "atoms": ["H 0.00 0.00 0.00 → -0.26 -1.34 0.39", "F -0.83 -2.17 0.98 → -0.75 -2.86 1.80", "Y -0.96 0.00 1.70 → -1.01 -0.01 1.73", "Y 1.95 0.00 -0.75 → 2.08 -0.02 -0.86", "F 0.31 -1.50 -1.47 → 0.44 -1.35 -1.61", "F 1.49 0.00 1.51 → 1.30 0.17 1.30", "F 0.31 1.50 -1.47 → 0.21 1.22 -1.11", "Y 0.41 -3.46 -0.39 → 0.37 -3.31 -0.27", "Y -2.76 -3.41 1.30 → -2.80 -3.49 1.36", "F -2.23 0.00 -0.27 → -2.13 0.06 -0.29", "F -0.87 -4.70 1.01 → -0.99 -4.93 0.81", "F -1.78 -3.36 3.34 → -2.06 -3.56 3.60", "Y 0.40 -3.41 4.02 → 0.29 -3.40 3.87", "F 1.42 -3.46 1.98 → 1.56 -3.47 1.98", "F 0.19 -1.29 3.25 → 0.21 -1.19 3.25", "F -2.92 -1.28 2.08 → -2.86 -1.32 2.07", "F -0.83 2.17 0.98 → -0.84 2.14 1.01", "F -1.83 -3.43 -1.01 → -1.79 -3.26 -0.93", "F 2.25 -2.15 -0.01 → 2.32 -2.13 -0.07", "Y -1.08 0.00 -2.52 → -1.08 0.01 -2.58", "F 0.21 -5.56 3.18 → 0.14 -5.53 3.11", "F 2.25 2.15 -0.01 → 2.32 2.16 -0.09"]}, "run_times": ["r²SCAN single point, in the DFT code, 2 runs (65 atoms): 7 to 8 s each on 16 vCPUs (AMD EPYC).", "HSE06 single point, in the DFT code, 2 runs (65 atoms): 27 to 33 s each on 16 vCPUs (AMD EPYC).", "RPA+ single point on r²SCAN's orbitals, in the DFT code, 2 runs (65 atoms): 406 to 441 s each on 32 vCPUs (AMD EPYC).", "RPA+ single point on HSE06's orbitals, in the DFT code, 2 runs (65 atoms): 518 to 592 s each on 32 vCPUs (AMD EPYC)."]}